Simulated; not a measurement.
{"formula": "Ba2YScS5", "space_group": "Cmc2_1", "property": "infrared spectrum", "method": {"name": "r²SCAN+rVV10, from the harmonic vibrations at Γ and the Born charges, with the response to a field in r²SCAN", "program": "dft", "known_error": "In our tests of r²SCAN on 200 measured infrared and Raman lines of 41 crystals, half of the frequencies were within 1.6% and nine in ten within 7%, soft ones worst, but no intensity was compared with a measurement."}, "notes": ["By symmetry, the optical modes are 9A2, seen in Raman spectra alone; and 17A1 + 8B1 + 17B2, seen in both Raman and infrared spectra.", "Only a few kinds of bond are examined in naming a mode's motion, so it may also stretch others.", "The lines are at their harmonic, transverse frequencies. Stability away from Γ wasn't calculated. Intensities are areas, averaged over directions and for a mole of the formula as it's written. A relative one has the largest as 100, and is null where symmetry forbids the line. Brackets give the direction of the field that is absorbed. Only the main shares of the kinetic energy are given.", "The remaining notes are on the crystal's structure and ground state.", "The gap in r²SCAN+rVV10 is typically 20 to 30% too narrow, by our tests."], "caution": "Some of these results are doubtful; see the notes after them.", "structure": {"cell": {"a": 4.187, "b": 17.012, "c": 13.14}, "sites": [["Ba", "4a", 0, 0.1066, 0], ["Ba", "4a", 0, 0.1425, 0.3844], ["Y", "4a", 0, 0.2121, 0.673], ["Sc", "4a", 0, 0.4736, 0.2348], ["S", "4a", 0, 0.0517, 0.64], ["S", "4a", 0, 0.2832, 0.0375], ["S", "4a", 0, 0.3234, 0.3059], ["S", "4a", 0, 0.3726, 0.6905], ["S", "4a", 0, 0.4899, 0.9119]], "relaxed_in": "r²SCAN+rVV10", "starting_structure": "a calculated one from the Alexandria database"}, "values": {"infrared_active_lines": 42, "strongest_line_cm-1": 198, "its_intensity_km_per_mol": 564, "total_intensity_km_per_mol": 4402, "highest_polar_longitudinal_frequency_cm-1": 409, "lines": [{"frequency_cm-1": 51, "symmetry": "A2", "relative_intensity": null, "raman_active": true, "kinetic_energy": "Ba 73%, S 17%"}, {"frequency_cm-1": 59, "symmetry": "A1 (∥ c)", "relative_intensity": 2, "raman_active": true, "kinetic_energy": "Ba 42%, S 25%, Y 19%"}, {"frequency_cm-1": 66, "symmetry": "A1 (∥ c)", "relative_intensity": 1, "raman_active": true, "kinetic_energy": "Ba 67%"}, {"frequency_cm-1": 68, "symmetry": "A2", "relative_intensity": null, "raman_active": true, "kinetic_energy": "Y 38%, S 28%, Ba 23%"}, {"frequency_cm-1": 69, "symmetry": "B2 (∥ b)", "relative_intensity": 0, "raman_active": true, "kinetic_energy": "Ba 84%"}, {"frequency_cm-1": 69, "symmetry": "A1 (∥ c)", "relative_intensity": 0, "raman_active": true, "kinetic_energy": "Ba 72%, S 16%"}, {"frequency_cm-1": 74, "symmetry": "B1 (∥ a)", "relative_intensity": 1, "raman_active": true, "kinetic_energy": "Ba 65%, Y 21%"}, {"frequency_cm-1": 79, "symmetry": "A2", "relative_intensity": null, "raman_active": true, "kinetic_energy": "Ba 87%"}, {"frequency_cm-1": 85, "symmetry": "B2 (∥ b)", "relative_intensity": 0, "raman_active": true, "kinetic_energy": "Ba 36%, Y 36%, S 25%"}, {"frequency_cm-1": 88, "symmetry": "B1 (∥ a)", "relative_intensity": 0, "raman_active": true, "kinetic_energy": "Ba 72%, Y 18%"}, {"frequency_cm-1": 94, "symmetry": "B2 (∥ b)", "relative_intensity": 0, "raman_active": true, "kinetic_energy": "Ba 86%"}, {"frequency_cm-1": 102, "symmetry": "B2 (∥ b)", "relative_intensity": 0, "raman_active": true, "kinetic_energy": "Ba 47%, S 27%, Sc 25%"}, {"frequency_cm-1": 107, "symmetry": "A1 (∥ c)", "relative_intensity": 27, "raman_active": true, "kinetic_energy": "S 35%, Ba 33%, Sc 20%"}, {"frequency_cm-1": 113, "symmetry": "B2 (∥ b)", "relative_intensity": 4, "raman_active": true, "kinetic_energy": "Ba 29%, Y 27%, Sc 25%"}, {"frequency_cm-1": 123, "symmetry": "B1 (∥ a)", "relative_intensity": 18, "raman_active": true, "kinetic_energy": "Sc 38%, S 33%, Y 25%"}, {"frequency_cm-1": 124, "symmetry": "A2", "relative_intensity": null, "raman_active": true, "kinetic_energy": "Sc 36%, S 33%, Y 29%"}, {"frequency_cm-1": 125, "symmetry": "A1 (∥ c)", "relative_intensity": 0, "raman_active": true, "kinetic_energy": "Ba 43%, S 31%, Y 18%"}, {"frequency_cm-1": 130, "symmetry": "A1 (∥ c)", "relative_intensity": 7, "raman_active": true, "kinetic_energy": "Ba 61%, Y 20%, S 16%"}, {"frequency_cm-1": 134, "symmetry": "B2 (∥ b)", "relative_intensity": 33, "raman_active": true, "kinetic_energy": "Ba 34%, Sc 23%, S 23%"}, {"frequency_cm-1": 157, "symmetry": "B1 (∥ a)", "relative_intensity": 14, "raman_active": true, "kinetic_energy": "S 94%"}, {"frequency_cm-1": 159, "symmetry": "A2", "relative_intensity": null, "raman_active": true, "kinetic_energy": "S 92%"}, {"frequency_cm-1": 171, "symmetry": "A1 (∥ c)", "relative_intensity": 12, "raman_active": true, "kinetic_energy": "S 77%, Sc 19%"}, {"frequency_cm-1": 174, "symmetry": "B2 (∥ b)", "relative_intensity": 60, "raman_active": true, "kinetic_energy": "S 59%, Sc 31%", "motion": "stretches Sc–S"}, {"frequency_cm-1": 178, "symmetry": "A1 (∥ c)", "relative_intensity": 3, "raman_active": true, "kinetic_energy": "S 60%, Sc 27%"}, {"frequency_cm-1": 183, "symmetry": "B1 (∥ a)", "relative_intensity": 16, "raman_active": true, "kinetic_energy": "S 84%"}, {"frequency_cm-1": 184, "symmetry": "B2 (∥ b)", "relative_intensity": 0, "raman_active": true, "kinetic_energy": "S 71%"}, {"frequency_cm-1": 184, "symmetry": "A2", "relative_intensity": null, "raman_active": true, "kinetic_energy": "S 88%"}, {"frequency_cm-1": 191, "symmetry": "B2 (∥ b)", "relative_intensity": 89, "raman_active": true, "kinetic_energy": "S 71%, Y 21%"}, {"frequency_cm-1": 195, "symmetry": "A1 (∥ c)", "relative_intensity": 1, "raman_active": true, "kinetic_energy": "S 58%, Y 25%"}, {"frequency_cm-1": 196, "symmetry": "A2", "relative_intensity": null, "raman_active": true, "kinetic_energy": "S 87%"}, {"frequency_cm-1": 198, "symmetry": "B1 (∥ a)", "relative_intensity": 100, "raman_active": true, "kinetic_energy": "S 86%"}, {"frequency_cm-1": 205, "symmetry": "A1 (∥ c)", "relative_intensity": 0, "raman_active": true, "kinetic_energy": "S 71%, Y 21%"}, {"frequency_cm-1": 205, "symmetry": "B2 (∥ b)", "relative_intensity": 98, "raman_active": true, "kinetic_energy": "S 76%"}, {"frequency_cm-1": 212, "symmetry": "A2", "relative_intensity": null, "raman_active": true, "kinetic_energy": "S 92%"}, {"frequency_cm-1": 213, "symmetry": "B1 (∥ a)", "relative_intensity": 43, "raman_active": true, "kinetic_energy": "S 95%"}, {"frequency_cm-1": 219, "symmetry": "A1 (∥ c)", "relative_intensity": 65, "raman_active": true, "kinetic_energy": "S 53%, Y 37%"}, {"frequency_cm-1": 227, "symmetry": "B2 (∥ b)", "relative_intensity": 4, "raman_active": true, "kinetic_energy": "S 97%"}, {"frequency_cm-1": 234, "symmetry": "A1 (∥ c)", "relative_intensity": 2, "raman_active": true, "kinetic_energy": "S 97%"}, {"frequency_cm-1": 235, "symmetry": "B2 (∥ b)", "relative_intensity": 5, "raman_active": true, "kinetic_energy": "S 94%"}, {"frequency_cm-1": 250, "symmetry": "A1 (∥ c)", "relative_intensity": 0, "raman_active": true, "kinetic_energy": "S 98%"}, {"frequency_cm-1": 250, "symmetry": "B2 (∥ b)", "relative_intensity": 0, "raman_active": true, "kinetic_energy": "S 85%"}, {"frequency_cm-1": 266, "symmetry": "A1 (∥ c)", "relative_intensity": 0, "raman_active": true, "kinetic_energy": "S 94%"}, {"frequency_cm-1": 269, "symmetry": "A1 (∥ c)", "relative_intensity": 18, "raman_active": true, "kinetic_energy": "S 89%"}, {"frequency_cm-1": 272, "symmetry": "B2 (∥ b)", "relative_intensity": 4, "raman_active": true, "kinetic_energy": "S 81%"}, {"frequency_cm-1": 286, "symmetry": "B2 (∥ b)", "relative_intensity": 1, "raman_active": true, "kinetic_energy": "S 83%"}, {"frequency_cm-1": 291, "symmetry": "B2 (∥ b)", "relative_intensity": 2, "raman_active": true, "kinetic_energy": "S 98%"}, {"frequency_cm-1": 292, "symmetry": "A1 (∥ c)", "relative_intensity": 0, "raman_active": true, "kinetic_energy": "S 96%"}, {"frequency_cm-1": 358, "symmetry": "A2", "relative_intensity": null, "raman_active": true, "kinetic_energy": "S 58%, Sc 42%", "motion": "stretches Sc–S"}, {"frequency_cm-1": 358, "symmetry": "B1 (∥ a)", "relative_intensity": 76, "raman_active": true, "kinetic_energy": "S 58%, Sc 42%", "motion": "stretches Sc–S"}, {"frequency_cm-1": 375, "symmetry": "A1 (∥ c)", "relative_intensity": 67, "raman_active": true, "kinetic_energy": "Sc 54%, S 46%", "motion": "stretches Sc–S"}, {"frequency_cm-1": 408, "symmetry": "B2 (∥ b)", "relative_intensity": 3, "raman_active": true, "kinetic_energy": "Sc 51%, S 48%", "motion": "stretches Sc–S"}]}, "ground_state": {"method": "r²SCAN+rVV10", "program": "dft", "energy_above_hull_meV_per_atom": 56, "magnetic_order": "none"}, "notes_on_the_results": {"notes": ["The second strongest line, at 205 cm⁻¹, is 98% as strong as the strongest, so a small error could make them change places.", "The Born charges, as means over directions and each element's atoms, are 2.66 for Ba, 3.77 for Y, 3.25 for Sc and −2.47 for S. A line's dipole needn't follow from the mean Born charges, since their principal values run from 2.71 to 4.46 for Y and from −3.81 to −1.63 for S."]}, "run_times": {"this_property": ["r²SCAN+rVV10 finite-difference Γ-point phonons with their ground state (18 atoms, 40 k-points): 6.0 min on 16 vCPUs (Intel Xeon).", "r²SCAN DFPT permittivity and Born charges with their ground state (18 atoms, 40 k-points, further k-points of its own for the field's response): 17 s on 16 vCPUs (AMD EPYC).", "Together these used 1.7 vCPU-hours."]}}